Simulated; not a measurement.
{"formula": "K2SnSeS", "space_group": "P2_1/m", "property": "spin–orbit splittings at the band edges", "method": {"name": "r²SCAN with spin–orbit coupling", "program": "dft", "known_error": "In our tests on 11 semiconductors with no atom heavier than tellurium, r²SCAN's split-off energies were typically 5% under the measured ones (in Carrier and Wei, arXiv:cond-mat/0403409), while its gaps are usually too narrow, and its spin splittings have had only one test against measurement (Sakano et al., arXiv:1205.3005)."}, "notes": ["The bands, and so the gap, were made self-consistent with spin–orbit coupling, with no atom moved.", "The crystal has an inversion, which with time reversal keeps every level twofold, so no band's spins are split.", "Coordinates of k are in the reciprocal axes of the conventional cell.", "The remaining notes are on the crystal's structure and ground state.", "The gap in r²SCAN+rVV10 is typically 20 to 30% too narrow, by our tests."], "values": {"r²SCAN_gap_without_the_coupling_eV": 1.54, "r²SCAN_gap_with_the_coupling_eV": 1.53, "valence_top_at": "zone-boundary point k = (0.5, 0, −0.5)", "conduction_bottom_at": "zone-boundary point k = (0.5, 0, 0)", "valence_spin_splitting_meV": 0, "valence_spin_splitting_coefficient_α_eV_Å": 0, "conduction_spin_splitting_meV": 0, "conduction_spin_splitting_coefficient_α_eV_Å": 0}, "structure": {"cell": {"a": 7.021, "b": 4.147, "c": 11.632, "beta": 103.78}, "sites": [["K", "2e", 0.1871, 0.25, 0.378], ["K", "2e", 0.7781, 0.25, 0.9998], ["Sn", "2e", 0.3385, 0.25, 0.7651], ["Se", "2e", 0.6987, 0.25, 0.3892], ["S", "2e", 0.015, 0.25, 0.8134]], "relaxed_in": "r²SCAN+rVV10", "starting_structure": "a calculated one from the Alexandria database"}, "ground_state": {"method": "r²SCAN+rVV10", "program": "dft", "energy_above_hull_meV_per_atom": 86, "magnetic_order": "none"}, "notes_on_the_results": {"notes": ["Without the coupling, neither edge is a threefold level that lies clear of the other bands, so no split-off energy is given."]}, "run_times": {"this_property": ["r²SCAN single point, 2 runs (10 atoms): 12 s (36 k-points) and 35 s (120 k-points) on 4 vCPUs (Intel Xeon).", "r²SCAN single point with band energies (10 atoms, 36 k-points, bands at 85 k-points): 17 s on 16 vCPUs (Intel Xeon).", "r²SCAN single point with band energies, 2 runs (10 atoms, 36 k-points): 21 s (bands at 22 k-points) and 33 s (bands at 51 k-points) on 4 vCPUs (Intel Xeon).", "r²SCAN+SOC single point with band energies (10 atoms, 36 k-points, with a search for the band edges over many further k-points): 15 s on 16 vCPUs (Intel Xeon).", "Together these used 15 vCPU-minutes."]}}